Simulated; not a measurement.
{"formula": "MgTi2Ir3", "space_group": "P4/mmm", "property": "plasma frequency and Fermi velocity", "method": {"name": "r²SCAN", "program": "The DFT code and BoltzTraP2 26.3.1", "known_error": "In our tests on 28 metals, its plasma frequencies missed the measured ones by 13% in the median and were mostly too high, most of all in the magnets Fe and FeSn, at 1.7 and 2.6 times the measured."}, "notes": ["BoltzTraP2 interpolated the bands from 225 irreducible k-points. The sums over the Fermi surface are at 300 K, without spin–orbit coupling. The plasma frequency is Drude's, unscreened. All electrons are taken to have one mean free path λ, which isn't calculated. Correlations that make electrons heavier are left out."], "structure": {"cell": {"a": 2.999, "c": 9.993}, "sites": [["Mg", "1a", 0, 0, 0], ["Ti", "2g", 0, 0, 0.3289], ["Ir", "1d", 0.5, 0.5, 0.5], ["Ir", "2h", 0.5, 0.5, 0.1793]], "relaxed_in": "r²SCAN", "starting_structure": "a calculated one from the Alexandria database"}, "values": {"plasma_frequency_eV": 4.7, "rms_fermi_velocity_1e5_m_per_s": 4.85, "resistivity_times_mean_free_path_1e-16_ohm_m2": 12.3, "lowest_plasma_frequency_eV": 3.57, "highest_plasma_frequency_eV": 6.38, "resistivity_times_mean_free_path_along_best_axis_1e-16_ohm_m2": 6.45, "resistivity_times_mean_free_path_along_worst_axis_1e-16_ohm_m2": 22.4}, "ground_state": {"method": "r²SCAN", "program": "dft", "energy_above_hull_meV_per_atom": 35, "magnetic_order": "none"}, "notes_on_the_results": {"notes": ["The plasma frequency is 3.57 eV in the ab plane and 6.38 along c, with a root mean square of 4.70. On their own k-mesh, these sums have 0.54 states per eV and atom at the Fermi level.", "The resistivity times λ is 22.4 × 10⁻¹⁶ Ω m² in the ab plane and 6.45 along c, with a harmonic mean of 12.3."]}, "run_times": {"this_property": ["r²SCAN single point with band energies, 3 runs (6 atoms, 486 k-points): from 11 s (bands at 90 k-points) to 25 s (bands at 320 k-points) on 4 vCPUs (AMD EPYC), summing to 50 s.", "BoltzTraP2, band interpolation and Boltzmann transport, 2 runs (6 atoms, 8 bands): 13 s (90 irreducible k-points) and 16 s (225 irreducible k-points) on 4 vCPUs (AMD EPYC).", "Together these used 5.3 vCPU-minutes."]}}